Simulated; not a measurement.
{"formula": "CaAgGaF6", "space_group": "P-31c", "property": "band gap", "method": {"name": "HSE06, without phonons or spin–orbit coupling, but for the values that name the coupling", "program": "dft", "known_error": "In our tests on ten ionic halides to which it gave 4 to 6 eV, HSE06 was 1.1 to 2.6 eV narrower than the measured band gap."}, "values": {"band_gap_eV": 4.62, "gap_type": "direct", "valence_top_at": "Γ", "conduction_bottom_at": "Γ", "least_direct_gap_eV": 4.62, "band_gap_with_spin_orbit_eV": 4.53}, "structure": {"cell": {"a": 5.67, "c": 9.343}, "sites": [["Ag", "2b", 0, 0, 0], ["Ca", "2c", "1/3", "2/3", 0.25], ["Ga", "2d", "2/3", "1/3", 0.25], ["F", "12i", 0.048, 0.3937, 0.6379]], "relaxed_in": "r²SCAN", "starting_structure": "a calculated one from the Alexandria database"}, "ground_state": {"method": "r²SCAN", "program": "dft", "energy_above_hull_meV_per_atom": 54, "band_gap_eV": 3.05, "magnetic_order": "none"}, "notes_on_the_results": {"notes": ["The gap with spin–orbit coupling is HSE06's, less the 0.09 eV that the coupling takes from the gap in r²SCAN on this structure."]}, "run_times": {"this_property": ["HSE06 single point with band energies (18 atoms, 32 k-points, bands at 2 k-points): 27 s on 16 vCPUs (AMD EPYC).", "r²SCAN+SOC single point with band energies (18 atoms, 48 k-points, with a search for the band edges over many further k-points): 16 s on 16 vCPUs (AMD EPYC).", "Together these used 11 vCPU-minutes.", "Of these, the runs added for a study of the band edges with spin–orbit coupling (methods run: r²SCAN+SOC) used 4.3 vCPU-minutes.", "A calculation may also rest on runs that weren't added for it."]}}